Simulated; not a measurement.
{"molecule": "Mo(PF3)", "what": "How (trifluorophosphine)molybdenum ionises, takes up an electron and breaks into ions, in the gas", "formula": "F3MoP", "ligands": {"PF3": "trifluorophosphine"}, "about": "Each species is calculated as one molecule in vacuum, in its lowest form found. Molecules are chosen to fill series, and some have never been made.", "series": ["The ions of M(PF3), in the gas", "The ions of MoL (L neutral), in the gas", "The ions of Mo(CO)ₙ(PF3), in the gas", "The ions of Mo(PF3)ₙ, in the gas", "Ions by the loss of PF3 from M(PF3), in the gas", "Ions by the loss of L from MoL (L neutral), in the gas", "Ions by the loss of PF3 from Mo(CO)ₙ(PF3), in the gas", "Ions by the loss of PF3 from Mo(PF3)ₙ, in the gas"], "method": {"program": "PySCF 2.15.1, with density fitting. Our own code converges most of its orbitals, by direct minimisation, moves the atoms, and does some of its sums in a faster order.", "structures": "Relaxed in ωB97X-D3(BJ) and def2-TZVP (def2-SVP on C and H past 12 atoms), with core potentials beyond Kr, and with diffuse s and p functions for an anion. Differences of its forces gave the harmonic vibrations. Hirshfeld's charges and spins rest on spherical, spin-restricted Hartree–Fock atoms in their ground configurations, with fractional fillings.", "search": "A neutral's shapes, conformers and spins were searched with the learned potential OrbMol-v2, and then with DFT. Each ion was relaxed in its likely spins, first in def2-SVP, from the neutral's structure, from forms that the potential proposed and, with up to 8 atoms, from stretched and bent ones. It's the lowest form that any start reached, even if its bonds changed. Other isomers weren't searched for, and may lie lower.", "energies": "Differences of single points on those structures, with all electrons and scalar relativity (X2C), in x2c-TZVPPall with diffuse s, p and d functions (on H, x2c-TZVPall with a diffuse s). Each electronic state is the lowest found in ωB97X-D3(BJ), and the other methods start from it. Open shells are unrestricted, and so is a singlet where that was found to lower it. The main method is ωB97M-V, whose VV10 term is added after convergence, and B2GP-PLYP is a double hybrid. Each species has the spin that is lowest in ωB97M-V, unless all three other functionals put another lower. PBE0, and r²SCAN more so, tend to spread a hole or an extra electron too widely, which makes such ions too stable. An anion counts only if it holds its electron, in ωB97M-V and at its own structure, since the energy of one that doesn't depends on the basis.", "CCSD(T)": "On BHandHLYP's determinant of the same state, in x2c-QZVPPall with diffuse s to f functions (on H, x2c-TZVPPall with diffuse s and p). The empty orbitals are cut to the natural ones with fillings over about 10⁻⁴, and MP2 adds the rest. The valence is correlated, with the outer core of groups 1 to 12 and the filled d shell of groups 13 and 14. It isn't extrapolated to a complete basis.", "shared_terms": "Every method's value includes the same spin–orbit shift, from two-component X2C with Boettger's screening, in a split-valence basis, with 30% exact and 70% non-collinear Slater exchange, whose spin part is scaled where a transition metal's spin would otherwise change. In tests that scaling itself lowered a state by up to 0.14 eV (2% of an ionisation energy), and which states had it isn't recorded. The shift can also miss much of a degenerate level's lowering, which matters most in small radicals of heavy metals. Adiabatic values and thresholds are for 0 K, with the same unscaled zero-point energies. Vertical ones have none. An affinity is positive where the anion lies below the neutral.", "neutrals_whose_search_was_refined_in_PBE0-D3(BJ)_in_dft": ["PF3"]}, "checks_against_measurements": ["On 24 measured vertical ionisation energies of transition metals' compounds (d⁰ and d¹⁰ halides and oxides, metallocenes and two carbonyls), ωB97M-V is off by a mean of 0.22 eV (2.3%), which passes the limit of 5% that was set beforehand, as do its trends. It had no case like this one, so this counts as unchecked.", "On 23 measured adiabatic ionisation energies of transition metals' compounds (small oxides, carbonyls, Cp compounds and three monofluorides), ωB97M-V is off by a mean of 0.22 eV (2.9%), which passes the limit of 5% that was set beforehand, as do its trends. It had no case like this one, so this counts as unchecked.", "On 36 measured adiabatic electron affinities of transition metals' compounds (mostly oxides and carbonyls, with only two halides), ωB97M-V is off by a mean of 0.20 eV (9.8%), which passes the limit of 12% that was set beforehand, as do its trends. It had no case like this one, so this counts as unchecked.", "On 14 measured vertical detachment energies (two thirds of them of metal halides' closed-shell anions), ωB97M-V is off by a mean of 0.13 eV (2.7%), but that is too few to judge. It gave no value for 1 more. Its mean signed error is -2.0%, and its largest is 0.22 eV. Its differences between related molecules are 17% off, and 5 of the 5 that are clearly not zero have the right sign. The other methods' mean errors are PBE0-D3(BJ) 11.1% on 14, r²SCAN-D4 15.0% on 14, B2GP-PLYP-D3(BJ) 5.4% on 14, CCSD(T) 1.2% on 14.", "On 16 measured thresholds of dissociative ionisation (of halomethanes, three hydrides and three carbonyls), ωB97M-V is off by a mean of 0.25 eV (2.1%), which passes the limit of 3% that was set beforehand, as do its trends. It had no case like this one, so this counts as unchecked.", "Vertical affinities and the other thresholds have no check of their own."], "check_of_the_search": "120 of these molecules, of up to 25 atoms, were drawn at random and calculated again from other starts, with twice the search. Of 63 main-group ones, 59 kept their ionisation energies and adiabatic affinity within 0.05 eV (about 0.5% of an ionisation energy), and in 1 a value changed by over 0.2 eV or only one search found the ion. Of 57 with a transition metal, 54 kept their ionisation energies and adiabatic affinity within 0.05 eV (about 0.5% of an ionisation energy), and in none a value changed by over 0.2 eV or only one search found the ion.", "check_in_a_second_code": "Psi4 1.11 repeated ωB97M-V's single points for 56 small molecules drawn at random, from its own first guess and with no search for the electronic state. Of 99 adiabatic ionisation energies and affinities, 88 agree within 0.02 eV (about 0.2% of an ionisation energy, or 1% of an affinity), and 9 differ by over 0.1 eV. In 8 of those Psi4's total energies are the higher, as they would be if it stopped in a higher state. The median difference is 0.3 meV. ", "doubts": ["Some of these results are doubtful; see the notes after them."], "ionisation": {"vertical_ionisation_energy": {"eV": {"ωB97M-V": 6.7, "PBE0-D3(BJ)": 6.84, "r²SCAN-D4": 6.88, "B2GP-PLYP-D3(BJ)": 6.84, "CCSD(T)": 6.83}, "agreement": "They agree on its sign, and span 0.18 eV (3% of ωB97M-V's).", "of_which_eV": {"spin–orbit": 0.04}}, "adiabatic_ionisation_energy": {"eV": {"ωB97M-V": 6.04, "PBE0-D3(BJ)": 6.21, "r²SCAN-D4": 6.33, "B2GP-PLYP-D3(BJ)": 6.16, "CCSD(T)": 6.14}, "agreement": "They agree on its sign, and span 0.29 eV (5% of ωB97M-V's).", "of_which_eV": {"zero-point": 0.02, "spin–orbit": 0.04}}, "the_ion's_relaxation_from_the_neutral's_structure_in_ωB97M-V_eV": -0.68, "the_orbital_that_is_emptied_in_ωB97M-V": {"percent_on": {"Mo 4d": 75, "P 3p": 14, "F 2p": 6}, "rms_radius_Å": 1.5, "without_that_electron_it_is_a": "sextet"}}, "attachment": {"vertical_electron_affinity": {"eV": {"ωB97M-V": 0.92, "PBE0-D3(BJ)": 0.78, "r²SCAN-D4": 0.78, "B2GP-PLYP-D3(BJ)": 0.82, "CCSD(T)": 1.05}, "agreement": "They agree on its sign, and span 0.27 eV (29% of ωB97M-V's).", "of_which_eV": {"spin–orbit": -0.03}}, "adiabatic_electron_affinity": {"eV": {"ωB97M-V": 1.02, "PBE0-D3(BJ)": 0.86, "r²SCAN-D4": 0.87, "B2GP-PLYP-D3(BJ)": 0.89, "CCSD(T)": 1.12}, "agreement": "They agree on its sign, and span 0.26 eV (25% of ωB97M-V's).", "of_which_eV": {"zero-point": 0.02, "spin–orbit": -0.03}}, "anion's_vertical_detachment_energy": {"eV": {"ωB97M-V": 1.1, "PBE0-D3(BJ)": 0.95, "r²SCAN-D4": 0.94, "B2GP-PLYP-D3(BJ)": 1.0, "CCSD(T)": 1.22}, "agreement": "They agree on its sign, and span 0.28 eV (25% of ωB97M-V's).", "of_which_eV": {"spin–orbit": -0.03}}, "the_ion's_relaxation_from_the_neutral's_structure_in_ωB97M-V_eV": -0.08, "the_extra_electron's_orbital_in_the_relaxed_anion_in_ωB97M-V": {"percent_on": {"Mo 5s": 80, "beyond the free atoms' filled and partly filled shells": 14}, "rms_radius_Å": 2.6, "without_that_electron_it_is_a": "quintet"}}, "breaking": {"a_threshold_is": "The least energy that an electron has to bring, for two parts at rest in their lowest forms. An ion can appear later than that, since no barrier or rate of breaking is calculated, and attachment happens only at the molecule's resonances, which aren't calculated either. A negative threshold means that the step gives out energy. To break a bond into neutrals or an ion pair, an electron usually has to excite the molecule first, which can take several eV more than the energy given. Only the breaks that are listed were calculated, and another, such as one within a ligand or the loss of H2 or HX, may need less.", "breaks": [{"parts": [{"species": "Mo", "name": "molybdenum atom", "spins": {"Mo": "septet", "Mo⁺": "sextet", "Mo⁻": "sextet"}, "in_ωB97M-V_eV": {"adiabatic ionisation energy": 6.91, "adiabatic electron affinity": 0.62}}, {"species": "PF3", "name": "phosphorus trifluoride", "spins": {"PF3": "singlet", "PF3⁺": "doublet", "PF3⁻": "doublet"}, "in_ωB97M-V_eV": {"adiabatic ionisation energy": 11.4, "adiabatic electron affinity": -0.36}}], "thresholds": [{"bond dissociation energy at 0 K": "Mo(PF3) → Mo + PF3", "eV": {"ωB97M-V": 0.04, "PBE0-D3(BJ)": 0.18, "r²SCAN-D4": 0.18, "B2GP-PLYP-D3(BJ)": 0.27, "CCSD(T)": 0.07}, "agreement": "They leave its sign open, as one is within 0.05 eV of zero, and span 0.23 eV.", "of_which_eV": {"zero-point": -0.03, "spin–orbit": 0.04}}, {"dissociative ionisation": "e⁻ + Mo(PF3) → Mo⁺ + PF3 + 2 e⁻", "eV": {"ωB97M-V": 6.96, "PBE0-D3(BJ)": 7.37, "r²SCAN-D4": 7.66, "B2GP-PLYP-D3(BJ)": 7.24, "CCSD(T)": 7.16}, "agreement": "They agree on its sign, and span 0.70 eV (10% of ωB97M-V's).", "of_which_eV": {"zero-point": -0.03, "spin–orbit": 0.04}, "dissociation_energy_of_Mo(PF3)⁺_into_these_in_ωB97M-V_eV": 0.92}, {"dissociative ionisation": "e⁻ + Mo(PF3) → Mo + PF3⁺ + 2 e⁻", "eV": {"ωB97M-V": 11.44, "PBE0-D3(BJ)": 11.36, "r²SCAN-D4": 11.2, "B2GP-PLYP-D3(BJ)": 11.52, "CCSD(T)": 11.41}, "agreement": "They agree on its sign, and span 0.32 eV (3% of ωB97M-V's).", "of_which_eV": {"zero-point": 0.0, "spin–orbit": 0.04}, "dissociation_energy_of_Mo(PF3)⁺_into_these_in_ωB97M-V_eV": 5.4}, {"dissociative attachment": "e⁻ + Mo(PF3) → Mo⁻ + PF3", "eV": {"ωB97M-V": -0.57, "PBE0-D3(BJ)": -0.17, "r²SCAN-D4": -0.14, "B2GP-PLYP-D3(BJ)": -0.3, "CCSD(T)": -0.63}, "agreement": "They agree on its sign, and span 0.49 eV (86% of ωB97M-V's).", "of_which_eV": {"zero-point": -0.03, "spin–orbit": 0.04}, "dissociation_energy_of_Mo(PF3)⁻_into_these_in_ωB97M-V_eV": 0.45}, {"dissociative attachment": "e⁻ + Mo(PF3) → Mo + PF3⁻", "eV": {"ωB97M-V": 0.41, "PBE0-D3(BJ)": 0.38, "r²SCAN-D4": 0.35, "B2GP-PLYP-D3(BJ)": 0.61, "CCSD(T)": 0.52}, "agreement": "They agree on its sign, and span 0.26 eV (63% of ωB97M-V's).", "of_which_eV": {"zero-point": -0.11, "spin–orbit": 0.04}, "dissociation_energy_of_Mo(PF3)⁻_into_these_in_ωB97M-V_eV": 1.43}, {"ion pair": "e⁻ + Mo(PF3) → Mo⁺ + PF3⁻ + e⁻", "eV": {"ωB97M-V": 7.32, "PBE0-D3(BJ)": 7.58, "r²SCAN-D4": 7.83, "B2GP-PLYP-D3(BJ)": 7.58, "CCSD(T)": 7.6}, "agreement": "They agree on its sign, and span 0.51 eV (7% of ωB97M-V's).", "of_which_eV": {"zero-point": -0.11, "spin–orbit": 0.04}}]}], "notes": ["In ωB97M-V the lowest dissociative ionisation here is e⁻ + Mo(PF3) → Mo⁺ + PF3 + 2 e⁻, at 6.96 eV. It's the lowest in the other methods too.", "In ωB97M-V the lowest dissociative attachment here is e⁻ + Mo(PF3) → Mo⁻ + PF3, at -0.57 eV. It's the lowest in the other methods too."]}, "structures": [{"species": "Mo(PF3)", "spin": "quintet", "⟨S²⟩_in_ωB97M-V": 6.03, "spins_relaxed": ["singlet", "triplet", "quintet", "septet"], "electronic_energies_of_other_low_spins_over_this_one_eV": {"septet": {"ωB97M-V": 0.0, "PBE0-D3(BJ)": 0.03, "r²SCAN-D4": 0.01, "B2GP-PLYP-D3(BJ)": 0.12}, "triplet": {"ωB97M-V": 0.58, "PBE0-D3(BJ)": 0.66, "r²SCAN-D4": 0.6, "B2GP-PLYP-D3(BJ)": 0.5, "note": "This is a mixture of spins (⟨S²⟩ is 2.42 in ωB97M-V), so the pure triplet's gap may differ much."}}, "starts_relaxed": {"by the learned potential": 112, "by DFT": 20}, "in_ωB97X-D3(BJ)": {"parts": [{"part": "Mo", "count": 1, "Hirshfeld_charge_e": 0.18, "Hirshfeld_spin": 3.86}, {"part": "PF3", "count": 1, "distances_Å": {"Mo–P": 2.239}, "Hirshfeld_charge_e": -0.18, "Hirshfeld_spin": 0.14}], "zero_point_energy_eV": 0.263, "harmonic_wavenumbers_cm⁻¹": "60 169 286 323 337 532 812 845 877", "atoms_Å": "Mo 0.000 0.000 0.000; F -2.209 1.579 -2.075; P -0.697 1.349 -1.645; F -0.188 1.053 -3.110; F -0.361 2.889 -1.551"}}, {"species": "Mo(PF3)⁺", "spin": "sextet", "⟨S²⟩_in_ωB97M-V": 8.76, "spins_relaxed": ["doublet", "quartet", "sextet"], "starts_relaxed": {"by the learned potential": 30, "by DFT": 8}, "in_ωB97X-D3(BJ)": {"parts": [{"part": "Mo", "count": 1, "Hirshfeld_charge_e": 0.7, "Hirshfeld_spin": 4.78}, {"part": "PF3", "count": 1, "distances_Å": {"Mo–P": 2.513}, "Hirshfeld_charge_e": 0.3, "Hirshfeld_spin": 0.22}], "zero_point_energy_eV": 0.284, "harmonic_wavenumbers_cm⁻¹": "130 130 187 354 354 507 947 990 990", "atoms_Å": "Mo 0.000 0.000 0.000; F -2.212 1.663 -2.101; P -0.702 1.564 -1.837; F -0.151 1.255 -3.238; F -0.310 3.038 -1.658"}}, {"species": "Mo(PF3)⁻", "spin": "quartet", "⟨S²⟩_in_ωB97M-V": 4.37, "spins_relaxed": ["doublet", "quartet", "sextet"], "electronic_energies_of_other_low_spins_over_this_one_eV": {"sextet": {"ωB97M-V": 0.09, "PBE0-D3(BJ)": -0.17, "r²SCAN-D4": -0.21, "B2GP-PLYP-D3(BJ)": 0.04}, "doublet": {"ωB97M-V": 0.26, "PBE0-D3(BJ)": 0.24, "r²SCAN-D4": 0.14, "B2GP-PLYP-D3(BJ)": 0.02, "note": "This is a mixture of spins (⟨S²⟩ is 1.04 in ωB97M-V), so the pure doublet's gap may differ much."}}, "starts_relaxed": {"by the learned potential": 30, "by DFT": 9}, "in_ωB97X-D3(BJ)": {"parts": [{"part": "Mo", "count": 1, "Hirshfeld_charge_e": -0.53, "Hirshfeld_spin": 2.88}, {"part": "PF3", "count": 1, "distances_Å": {"Mo–P": 2.222}, "Hirshfeld_charge_e": -0.47, "Hirshfeld_spin": 0.12}], "zero_point_energy_eV": 0.245, "harmonic_wavenumbers_cm⁻¹": "106 164 286 312 315 525 687 743 813", "atoms_Å": "Mo 0.000 0.000 0.000; F -2.229 1.616 -2.124; P -0.696 1.337 -1.632; F -0.220 1.087 -3.150; F -0.398 2.919 -1.571"}}], "notes_on_the_results": {"doubts": ["The septet of Mo(PF3) lies too close to its quintet to be sure of its spin.", "The methods disagree on the spin of Mo(PF3)⁻: the sextet is lower in PBE0-D3(BJ) and r²SCAN-D4, by up to 0.21 eV. The relaxed Mo(PF3)⁻ is taken as the quartet in every method.", "In ωB97M-V, Mo(PF3)⁻ is a mixture of spins (⟨S²⟩ is 4.37, against 3.75 for a pure quartet), and no energy is corrected for that.", "In ωB97M-V, Mo(PF3)⁻ at the neutral's structure is a mixture of spins (⟨S²⟩ is 4.32, against 3.75 for a pure quartet), and no energy is corrected for that."]}, "run_times": ["search over shapes, conformers and spins, with the learned potential OrbMol-v2 (5 atoms): 30 s on 4 vCPUs (Intel Xeon).", "ωB97X-D3(BJ) relaxations of a neutral species, with its vibrations, and its single points in four functionals and with spin–orbit coupling, and its ions at that structure, its Hartree–Fock orbitals and its dipole in small fields, in PySCF, 3 runs (1 to 5 atoms): 51 to 2,118 s each on 4 vCPUs (AMD EPYC).", "CCSD(T) in a quadruple-zeta basis, in PySCF, 6 runs (5 atoms): 741 to 1,880 s each on 16 vCPUs (AMD EPYC, Intel Xeon).", "search over the ions' shapes, conformers and spins, with the learned potential OrbMol-v2, 2 runs (4 to 5 atoms): 19 to 26 s each on 4 vCPUs (AMD EPYC).", "ωB97X-D3(BJ) relaxations of a cation, with its vibrations, and its single points in four functionals and with spin–orbit coupling, in PySCF, 3 runs (1 to 5 atoms): 43 to 540 s each on 4 vCPUs (AMD EPYC).", "ωB97X-D3(BJ) relaxations of an anion, with its vibrations, and its single points in four functionals and with spin–orbit coupling, in PySCF, 3 runs (1 to 5 atoms): 40 to 1,591 s each on 4 vCPUs (AMD EPYC).", "CCSD(T) in a quadruple-zeta basis, in PySCF, 3 runs (1 atoms): 22 to 31 s each on 4 vCPUs (AMD EPYC).", "CCSD(T) in a quadruple-zeta basis, in PySCF, 3 runs (4 atoms): 95 to 229 s each on 8 vCPUs (AMD EPYC)."]}